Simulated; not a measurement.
{"material": "amorphous Hf₅₇La₄₃ oxide", "nominal_atomic_percent": {"Hf": 20.47, "La": 15.44, "O": 64.09}, "how_its_cells_were_made": "The learned potential PET-MAD-S 1.6 cooled 6 melts of about 103 atoms (starting temperature 4400 to 4500 K) at 97 to 99 K/ps, with its pressure corrected to DFT's, to 45% of their starting temperature, and then to 300 K in a few ps. VASP, in r²SCAN+rVV10 without spin, then relaxed each glass's atoms and volume at 0 K. Springs kept the hot anions from pairing. So fast a quench leaves more disorder than a real glass has, and the composition may really crystallise or unmix.", "cell": "Number 5 of 6. One cell's values scatter about the glass's.", "atoms_in_the_cell": {"Hf": 21, "La": 16, "O": 66}, "structure": {"method": "A learned potential's quench, last relaxed in r²SCAN+rVV10 by our DFT code.", "cubic_cell_side_angstrom": 11.392, "positions_angstrom": {"Hf": [[5.38, 2.22, 5.83], [3.85, 0.92, 10.87], [3.67, 9.42, 9.73], [5.9, 6.09, 1.75], [3.3, 8.9, 5.8], [9.33, 5.55, 9.08], [3.95, 3.92, 0.74], [4.06, 6.25, 4.16], [5.82, 0.83, 2.08], [1.71, 7.15, 10.1], [10.3, 3.0, 7.36], [10.54, 3.47, 4.18], [8.88, 0.36, 2.67], [3.92, 5.56, 7.33], [1.96, 3.24, 5.92], [9.22, 0.84, 10.14], [6.29, 6.72, 10.08], [9.25, 6.45, 3.11], [10.07, 7.59, 11.25], [6.87, 3.59, 3.43], [0.29, 2.47, 1.51]], "La": [[3.64, 8.87, 1.86], [7.37, 9.76, 11.33], [0.77, 10.43, 0.24], [1.48, 3.29, 9.68], [8.99, 0.14, 6.06], [8.71, 3.77, 0.53], [6.83, 9.34, 4.16], [1.45, 11.12, 7.63], [9.53, 8.9, 8.19], [0.34, 9.1, 4.24], [5.96, 10.37, 7.67], [6.32, 3.27, 8.94], [0.55, 6.28, 7.01], [7.47, 5.66, 6.05], [2.72, 0.72, 3.5], [1.22, 5.81, 1.85]], "O": [[4.59, 10.82, 2.84], [7.79, 5.37, 2.0], [4.42, 11.33, 9.24], [10.0, 5.55, 11.09], [9.24, 7.84, 1.63], [1.62, 9.35, 9.55], [3.33, 1.8, 5.68], [2.02, 5.35, 10.86], [7.24, 10.57, 2.08], [11.38, 4.25, 5.9], [3.26, 10.46, 0.1], [7.57, 4.98, 10.1], [5.87, 5.31, 3.94], [1.37, 8.14, 6.18], [1.55, 9.7, 2.36], [2.26, 4.36, 7.67], [9.35, 0.09, 0.65], [10.79, 4.36, 2.23], [9.34, 6.6, 7.3], [10.0, 1.31, 8.35], [5.12, 5.51, 11.24], [0.9, 2.11, 7.28], [7.52, 0.37, 4.28], [8.34, 7.43, 9.85], [5.8, 0.31, 0.15], [11.15, 6.76, 3.66], [5.72, 3.92, 1.7], [1.9, 0.99, 10.08], [10.19, 1.94, 2.84], [3.5, 9.56, 7.66], [3.37, 7.87, 11.02], [5.66, 8.67, 9.52], [5.7, 5.83, 8.32], [2.96, 5.0, 5.33], [3.66, 5.61, 2.18], [1.16, 2.79, 4.02], [10.88, 10.27, 6.87], [9.9, 10.56, 3.89], [4.86, 3.71, 7.06], [4.06, 1.85, 1.37], [4.07, 2.97, 10.3], [10.73, 2.35, 11.16], [11.13, 7.09, 9.23], [6.93, 3.41, 5.42], [8.18, 7.31, 4.45], [0.62, 7.67, 0.46], [6.37, 1.26, 7.22], [10.97, 4.39, 8.68], [8.85, 4.63, 4.19], [2.84, 7.83, 3.96], [2.69, 6.81, 8.35], [5.08, 9.81, 5.51], [2.17, 10.51, 5.23], [8.53, 4.05, 7.78], [9.71, 2.29, 5.56], [1.23, 0.82, 1.7], [8.08, 10.81, 9.28], [7.85, 9.53, 6.52], [1.94, 3.54, 1.17], [10.13, 9.46, 10.52], [5.36, 2.16, 3.75], [4.55, 7.02, 6.01], [7.6, 2.08, 2.17], [6.45, 7.62, 0.55], [7.91, 2.21, 10.33], [5.36, 7.63, 3.04]]}}, "density": {"method": "The volume that VASP's r²SCAN+rVV10 gave after the learned potential's quench.", "known_error": "It was 4% from the measured density (root mean square) in 45 oxide glasses and dense films.", "g_per_cm3": 7.89}, "thermal_conductivity": {"method": "Calculated by the harmonic theory of Allen and Feldman, in r²SCAN+rVV10 without spin, by our plane-wave PAW DFT code. That relaxed the cell's atoms again at its volume, to 0.003 eV/Å, and found its force constants by perturbation theory, at 500 eV and Γ. They were interpolated to 4×4×4 wavevectors, with the long-ranged forces of the Born charges. A mode's diffusivity sums its couplings to the others by the heat flux, and we gave that sum's delta function a Gaussian's standard deviation of 0.93 meV, which is four spacings of the lower half of the modes. The modes have Bose–Einstein statistics, and the structure is frozen at every temperature. Anharmonicity, the long free paths of sound waves, any electrons' heat and a film's interfaces are left out.", "known_error": "It usually reads low, and it failed its check on films. For about 55 bulk oxide glasses at room temperature, it gave a median 0.8 of the measured value, and 0.65 to 1.1 for eight in ten. About a quarter of those were measured as diffusivities, which we multiplied by our own heat capacities. For 19 oxide and nitride films the median was 0.8 too, but that range was 0.5 to 1.6, and it predicted the changes between one laboratory's films no better than assuming none. In–Zn and In–Ga–Zn oxides read 0.45 to 0.75, and no oxide of Hf or Zr could be checked. Other temperatures are nearly unchecked, and the cold values can be much lower still, as Si₃N₄'s was at 100 K.", "cautions": ["Some of these results are doubtful; see the notes after them."], "at_300_k_w_per_m_k": 0.767, "along_x_y_and_z_at_300_k_w_per_m_k": [0.731, 0.774, 0.797], "by_temperature_w_per_m_k": {"100 K": 0.417, "150 K": 0.555, "200 K": 0.653, "250 K": 0.72, "300 K": 0.767, "400 K": 0.823, "500 K": 0.854, "600 K": 0.872}, "notes_on_the_results": {"cautions": ["In this cell, some interpolated modes away from Γ are imaginary, and are left out."]}}, "dielectric_response": {"method": "Perturbation theory in r²SCAN+rVV10 by our DFT code, on a shifted 2×2×2 mesh, with the ions' part from the harmonic modes at Γ. One soft mode can dominate that part in a cell.", "known_error": "These weren't themselves checked against measurements. In 356 oxide cells both constants were a median 2% above those of a method in VASP, whose static constant erred by about 25% against measured oxides. That one was 1.6 to 1.8 times too high for five of nine films with much La or Zr, and only 0.4 to 0.6 of the four highest measured constants, those of Nb₂O₅, SrTa₂O₆, LaLuO₃ and a bismuth borate.", "electronic_dielectric_constant": 4.25, "static_dielectric_constant": 21.5, "mean_born_charges_e": {"Hf": 4.79, "La": 4.22, "O": -2.55}}, "run_times": ["r²SCAN+rVV10 relaxation, perturbation theory with a field and Allen–Feldman sums in our DFT code (103 atoms): 903 s on 16 vCPUs (AMD EPYC)."]}